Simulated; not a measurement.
{"formula": "CaOs2P2", "space_group": "I4/mmm", "property": "Bader charges", "method": {"name": "r²SCAN, with Bader's analysis of the density", "program": "our DFT code", "known_error": "In our tests on over 100 crystals, our DFT code's and VASP's mean charges of an element differed by 0.01 e in the median, and by about 0.3 e at most, in perchlorates, where our DFT code's match a calculation with all the electrons."}, "notes": ["A Bader charge is not an oxidation state: in a salt it's usually smaller, and in an alloy it also counts how the atoms share the space.", "Our own script averages the atoms' charges, and gives any maximum of the density on a bond between two like atoms of a non-metal or metalloid to those atoms.", "Electrons between the atoms, as in an electride, count as an atom's unless the density has a maximum there.", "The values leave out spin–orbit coupling."], "values": {"mean_charges_e": {"Ca": 1.41, "Os": -0.37, "P": -0.34}, "mean_basin_volumes_Å3": {"Ca": 12.4, "Os": 18.6, "P": 15.8}}, "structure": {"cell": {"a": 4.083, "c": 9.737}, "sites": [["Ca", "2a", 0, 0, 0], ["Os", "4d", 0, 0.5, 0.25], ["P", "4e", 0, 0, 0.3667]], "relaxed_in": "r²SCAN", "starting_structure": "a calculated one, made by putting other elements into a structure from the Materials Project or the Crystallography Open Database and relaxing it with the learned potential PET-OMat"}, "ground_state": {"method": "r²SCAN", "program": "our DFT code", "energy_above_hull_meV_per_atom": 0, "magnetic_order": "none"}, "run_times": {"this_property": ["Our DFT code, r²SCAN single point with Bader charges (5 atoms, 1,125 k-points): 22 s on 4 vCPUs (Intel Xeon)."]}}